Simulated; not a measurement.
{"formula": "Cu3P2S8", "space_group": "P-3m1", "property": "band gap", "method": {"name": "HSE06, without phonons or spin–orbit coupling", "program": "dft", "known_error": "In our tests on 44 magnetic insulators of 3d metals, HSE06 missed the measured gap, mostly an edge of absorption, by 0.7 eV on average, and was usually too wide."}, "notes": ["The least direct gap is taken within one spin.", "HSE06's band edges were sought on its k-mesh, at points where the ground state's bands lie at or near their edges, and where its own levels pointed to a narrower gap. So a place that symmetry doesn't fix is usually taken from those bands, and is only rough.", "Coordinates of k are in the reciprocal axes of the conventional cell.", "The remaining notes are on the crystal's structure and ground state.", "r²SCAN+rVV10 can give a metal moments that are too large, or that the real one lacks, and can choose the wrong order."], "caution": "The crystal's structure or ground state is in some doubt; see the notes after the results.", "structure": {"cell": {"a": 7.296, "c": 5.901}, "sites": [["Cu", "3e", 0.5, 0, 0], ["P", "2d", "1/3", "2/3", 0.367], ["S", "2d", "1/3", "2/3", 0.7001], ["S", "6i", 0.1855, 0.8145, 0.2136]], "relaxed_in": "r²SCAN+rVV10", "starting_structure": "a calculated one from the Open Quantum Materials Database"}, "values": {"band_gap_eV": 1.2, "gap_type": "between opposite spins", "valence_top_at": "Γ", "conduction_bottom_at": "M", "least_direct_gap_eV": 2.05, "least_direct_gap_at": "near k = (0.33, 0, 0.44)", "sizes_of_the_largest_moments_within_atomic_spheres_μB": {"Cu": 0.48, "S": 0.15}}, "ground_state": {"method": "r²SCAN+rVV10", "program": "dft", "energy_above_hull_meV_per_atom": 64, "band_gap_eV": 0.0, "magnetic_order": "ferromagnetic", "kind_of_order_is_decided_in_this_method": false}, "notes_on_the_results": {"notes": ["The valence top is in the majority spin, and the conduction bottom in the other.", "The structure was relaxed as a metal's, since r²SCAN+rVV10 leaves it no gap.", "The remaining notes are on the crystal's structure and ground state.", "The crystal's relaxation moved far from the starting structure.", "The crystal's strongest bonds, judged by their lengths, formed layers before its relaxation, and now form a three-dimensional network.", "The magnetic order is undecided, since the lowest states are too close to rank with confidence.", "The gap depends on the order: in r²SCAN+rVV10 and on the same k-points, another state, with opposed spins and no net moment, has a gap of 0.27 eV.", "The ground state's bands, in r²SCAN+rVV10, touch or overlap only slightly, and that functional can close a real gap."]}, "run_times": {"this_property": ["HSE06 single point with band energies, 3 runs (13 atoms, 80 k-points, spin-polarised): from 69 s (bands at 7 k-points) to 83 s (bands at 15 k-points) on 16 vCPUs (AMD EPYC), summing to 3.7 min."]}}